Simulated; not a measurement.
{"formula": "BiGaTe", "space_group": "Cm", "property": "point defect", "of": {"defect": "As on Te's site", "site": ["Te", "2a", 0.2502, 0, 0.6809]}, "method": {"name": "HSE06 supercell at one k-point, with the atoms held where r²SCAN+rVV10 left them after a search in PBEsol, and corrected for its size", "program": "VASP 6.6.1, with our DFT code for the band gap and the permittivities, and pydefect 0.10.1 for the correction"}, "notes": ["Only the nearest neighbours are listed, so longer bonds may be left out.", "The remaining notes are on the crystal's structure and ground state.", "The ground state's two gaps alone don't show whether spin–orbit coupling has inverted the bands.", "Without spin–orbit coupling, the gap in r²SCAN+rVV10 of a compound of Pb, Bi or Po can be far wider than the real one, as it is in PbTe and Bi₂Te₃.", "With spin–orbit coupling a gap in r²SCAN+rVV10 is usually too narrow, unless the bands are inverted, so it needn't be nearer the real one than the gap without."], "caution": "Some of these results are doubtful; see the notes after them.", "values": {"host_band_gap_eV": 1.5, "stable_charges": [0, -1], "transition_levels": [{"charges": "0/-1", "above_valence_band_eV": null, "below_conduction_band_eV": null}]}, "structure": {"cell": {"a": 16.307, "b": 4.151, "c": 6.856, "beta": 115.49}, "sites": [["Bi", "2a", 0, 0, 0], ["Bi", "2a", 0.4931, 0, 0.678], ["Ga", "2a", 0.1836, 0, 0.2512], ["Ga", "2a", 0.674, 0, 0.7872], ["Te", "2a", 0.2502, 0, 0.6809], ["Te", "2a", 0.7798, 0, 0.2101]], "relaxed_in": "r²SCAN+rVV10", "starting_structure": "a calculated one from the Alexandria database"}, "ground_state": {"method": "r²SCAN+rVV10", "program": "our DFT code", "energy_above_hull_meV_per_atom": 52, "magnetic_order": "none"}, "notes_on_the_results": {"notes": ["Charges from +1 to −1 were calculated, in a supercell of 48 atoms whose images lie 10.8 Å apart. There, at one mean-value k-point, away from Γ, VASP relaxed ten defect structures with PBEsol, and then, with r²SCAN+rVV10, the best at each charge that the defect held. A relaxation stops, often at its first step in the second functional, once it is predicted to gain under 4 meV more in the first or 8 meV in the second, and that gain is counted. One that runs out of steps may have up to 50 meV left. The size correction (after Kumagai and Oba) uses a static permittivity of 9.5 to 13.8 by axis. Of two sites it is on the one that is lowest at a charge of −1, by 0.07 eV in PBEsol. Its other charges were started only there, and on another site its levels may differ.", "VASP then ran HSE06 on three of the defect's structures and on the perfect cell, with the atoms held. Those are the states that were stable in r²SCAN or might become so, and the hybrid hasn't tested any other charge. The valence-band top is the perfect cell's highest level, moved by r²SCAN's step from its k-point to the true top, and the gap of 1.5 eV is HSE06's by our DFT code. These values leave out spin–orbit coupling, which narrows the ground state's gap by 0.59 eV.", "A carrier is widely spread in the hybrid. In so small a cell its exchange with itself and the size correction then make its level too deep, so that isn't settled. In our tests such acceptors came out 0.15 to 0.35 eV deeper than measured.", "As the Fermi level rises through the gap, the defect's charge goes from 0 to −1. (0/−1) isn't settled, and came out 0.22 eV above the valence-band top and 1.27 eV below the conduction-band bottom. No positive state was found to be stable in the gap (though the crossing (+1/0) lies only 0.02 eV inside the valence band).", "Counting from the valence-band top, the study from r²SCAN+rVV10's energies, in the same gap, has (0/−1) at 0.11 eV.", "At a charge of −1, it has 3 Ga at 2.45 Å, where Te had 3 Ga at 2.67 Å. At a charge of 0, with one unpaired electron and 37% of the atoms' spin on one As and two Bi, it has 3 Ga at 2.45 Å, where Te had 3 Ga at 2.67 Å.", "At a charge of 0 a carrier has a wide orbital, which in so small a cell gains up to 0.08 eV too much by exchange with itself, so it may be bound that much less."], "on_the_method": {"known_error": "Only two deep acceptors' levels were checked, which were 0.06 and 0.13 eV deeper than measured."}}, "run_times": {"this_property": ["Our DFT code, r²SCAN single point, 2 runs (6 atoms): 8 s (48 k-points) and 18 s (200 k-points) on 4 vCPUs (AMD EPYC).", "Our DFT code, r²SCAN single point with band energies, 5 runs (6 atoms): from 10 s (48 k-points, bands at 11 k-points) to 24 s (135 k-points, bands at 4 k-points) on 4 vCPUs, summing to 90 s.", "Our DFT code, HSE06 single point with band energies (6 atoms, 80 k-points, bands at 5 k-points): 3.4 min on 16 vCPUs (Intel Xeon).", "Our DFT code, r²SCAN DFPT Γ-point phonons, permittivity and Born charges with their ground state (6 atoms, 135 k-points, 525-point k-mesh for the density and further k-points of its own for the field's response): 2.6 min on 16 vCPUs (Intel Xeon).", "pydefect, finite-size charge corrections, 11 runs: 2 to 3 s each on 4 vCPUs (Intel Xeon), summing to 23 s.", "Its runs, timed or not, include those on the perfect crystal, and the semilocal search for the defect's structures."]}}